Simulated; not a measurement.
{"formula": "AgCu3Co4O12", "space_group": "Im-3", "property": "magnetic ground state among collinear orders", "method": {"name": "r²SCAN+U (U = 3 eV on Cu and 2.3 eV on Co)", "program": "dft", "known_error": "It can choose the wrong order, or give one to a crystal that really has none, and on three antiferromagnets of divalent Cu in our tests, r²SCAN with a U made the strongest coupling 1.3 to 1.9 times the measured one. Its competing phases and elements may have used any of our builds. Put on one zero, their energies agreed within 0.13 meV per atom in nine of ten, but about one magnetic run in fifty ended in another state."}, "notes": ["The moments are spins alone, and a site's is that within a sphere whose radius is about 0.4 of its atom's shortest bond."], "caution": "Some of these results are doubtful; see the notes after them.", "structure": {"cell": {"a": 7.095}, "sites": [["Ag", "2a", 0, 0, 0], ["Cu", "6b", 0, 0.5, 0.5], ["Co", "8c", 0.25, 0.25, 0.25], ["O", "24g", 0, 0.1774, 0.3114]], "relaxed_in": "r²SCAN+U (U = 3 eV on Cu and 2.3 eV on Co)", "starting_structure": "a calculated one from the Alexandria database"}, "values": {"magnetic_order": "ferromagnetic", "kind_of_order_is_decided_in_this_method": true, "net_moment_μB_per_formula_unit": 2.0, "magnetisation_T": 0.13, "site_moments_μB": {"Ag": 0.31, "Cu": [0.02, -0.02], "Co": 0.05, "O": 0.12}, "spin_polarisation_at_fermi_level_percent": -96, "list_of_orders": [{"order": "parallel spins", "energy_meV_per_magnetic_atom": 0}, {"order": "no moments", "energy_meV_per_magnetic_atom": 109}, {"order": "parallel spins (0.1 μB on Ag and 1.7 μB on Co)", "energy_meV_per_magnetic_atom": 504}, {"order": "spins opposed in 2/3 of the Co–Co pairs at 3.55 Å (no moment on Ag and 1.5 μB on Co)", "energy_meV_per_magnetic_atom": 1101}]}, "ground_state": {"method": "r²SCAN+U", "program": "dft", "energy_above_hull_meV_per_atom": 134}, "notes_on_the_results": {"notes": ["By their coarse meshes of k-points, the list's energies can be several meV off.", "The polarisation is averaged over about 0.1 eV, and is negative since it favours the minority spin.", "This is the lowest state found from 19 collinear starts. The list's distances and energies, per Ag, are from rougher runs with fewer k-points, on the structure relaxed from parallel spins. With the two compared states relaxed and with the full k-points, the best other state lies 99 meV per Ag higher. The list leaves out further states, from +1119 up.", "In its magnetic order, a distortion strains the crystal by up to 0.2% and shifts atoms by up to 0.01 Å, which is averaged out in the structure that is given. Before that averaging, Ag has 12 O (4 at 2.53 and 8 at 2.55 Å).", "A run that starts from free atoms' orbitals, with high parallel spins, ends instead in another metallic state with moments of 1.8 μB. That lies 14 meV per atom above the lowest state that a search of the orbitals finds, with both on a starting guess that a learned potential had relaxed and DFT hadn't.", "The majority spin has a gap of 0.69 eV, with the Fermi level within 0.05 eV of its lower edge.", "The crystal comes out as a metal with its U, which suits insulators: a U favours moments, and an order of charges or orbitals that would open a gap can be missed."]}}